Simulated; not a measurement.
{"formula": "Cr2O3", "space_group": "R-3c", "property": "the elastic constants, and the bulk, shear and Young's moduli", "method": {"name": "small strains, starting from the crystal as relaxed in BEEF-vdW", "program": "VASP 6.6.1", "run_in": "BEEF-vdW", "as_run": ["VASP strained the relaxed crystal, in BEEF-vdW."], "in_general": "The cell is strained slightly along each independent direction, its atoms are relaxed, and the elastic constants are read from the stresses, in the ground state's own method and magnetic order. The moduli are Hill's means for a dense polycrystal at 0 K. They say how a perfect crystal gives at first, and nothing of when it yields or breaks. Our DFT code, VASP or ABINIT gives the forces and stresses, and our own scripts fit the constants to them. Outside our DFT code they also relax the atoms, and they correct VASP's stress for its cutoff."}, "notes": ["VASP strained the relaxed crystal, in BEEF-vdW."], "structure": {"cell": {"a": 4.993, "c": 13.812}, "sites": [["Cr", "12c", 0, 0, 0.1534], ["O", "18e", 0.3084, 0, 0.25]], "relaxed_in": "BEEF-vdW", "starting_structure": "a measured one from the Crystallography Open Database"}, "values": {"bulk_modulus_in_GPa": 197, "shear_modulus_in_GPa": 102, "Young's_modulus_in_GPa": 260}, "notes_on_the_results": {"notes": ["Elastic constants in GPa (atoms relaxed under strains of about 1%, x along a and y in the plane of a and b): C₁₁ = 309, C₁₂ = 123, C₁₃ = 152, C₃₃ = 305, C₄₄ = 136, C₁₄ = −22.6.", "A polycrystal, by Hill's mean: bulk modulus 197 GPa, shear modulus 102 GPa, Young's modulus 260 GPa, Poisson's ratio 0.28."]}, "run_times": {"this_calculation": ["The learned potential PET-OMat, finite-difference Hessian to precondition DFT's relaxation, 5 runs (10 atoms): 8 to 9 s each on 4 vCPUs (AMD EPYC), summing to 44 s.", "VASP, BEEF-vdW relaxation in a fixed cell for the elastic constants, 5 runs (10 atoms, 6×6×6 k-mesh, spin-polarised): from 2.2 min (2 steps) to 8.1 min (4 steps) on 16 vCPUs, summing to 33 min.", "Together these used 8.7 vCPU-hours."]}}